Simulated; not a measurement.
{"property": "hyperfine couplings of a paramagnetic defect, as ESR and ENDOR would see them", "host": "hexagonal La₂O₃", "formula": "La2O3", "defect": "Fe on a site of La", "symbol": "Fe_La", "charge": 0, "spin_S": "5/2", "method": "Every coupling is calculated by DFT, and not measured, in the plane-wave PAW program VASP 6.6.1 (a patched build), with the tensors as in Szász, Hornos, Marsman and Gali (Phys. Rev. B 88, 075202). Each is under its method's name: the screened hybrid HSE06; DD-PBE0, an unscreened hybrid with a share of 1/ε∞ = 0.225 of exact exchange (with ε∞ from r²SCAN in our DFT code); the meta-GGA r²SCAN; or the GGA PBEsol. With less exact exchange a trapped carrier tends to spread further. The cell has 120 sites, on r²SCAN's lattice from our DFT code, with the Γ point alone, a cutoff of 400 eV and the PAW files Fe_pv, La_GW and O. The starting structure and the spin came from an earlier search over sites, shapes and spins, in r²SCAN and HSE06 in our DFT code. HSE06 relaxed it at that spin, aiming at forces under 0.05 eV/Å. Each method was then made self-consistent at that one structure and spin, from HSE06's orbitals. The contact term includes VASP's perturbative term for the core's polarisation at Fe and O, which VASP finds with a GGA's potential in every method. It leaves out the frozen core's polarisation at La. No quadrupole coupling is given for La, as the field gradient there depends too much on the PAW file or on spin–orbit coupling. No zero-field splitting is given, since this method can't give one for spins on heavier atoms or on separate anions. The calculation is scalar-relativistic, with no spin–orbit coupling, and so has no g shift and no orbital term. It has no vibrations either. Nuclear spins, moments and abundances are from EasySpin's table, after Stone (IAEA INDC(NDS)-0658 and 0650).", "lab_check": "For transition-metal guests' own nuclei, the method missed its check against 28 measured couplings: HSE06's median error in a coupling's size was 39%, with 8 within 30%. DD-PBE0's was 39%, r²SCAN's 51% and PBEsol's 48%. Even the 16 d³ and d⁵ ions of V to Fe, which have little orbital moment, were all too small in size in HSE06, by 30 to 57%. The 5 d⁷ and d⁸ ions of Co, Ni and Cu, whose orbital term is left out, were all too large, by 15 to 216%. For nuclei other than transition-metal guests' own, the method passed its check against 73 measured couplings of 45 centres: HSE06's median error in a coupling's size was 7%, with 65 within 30%. DD-PBE0's was 7%, r²SCAN's 10% and PBEsol's 19%. HSE06's median error in 16 measured quadrupole couplings' sizes was 8%, and 58 of 71 centres had the point group of their source's model. Signs weren't checked, and many of the measured values were read from abstracts or from others' tables. Another 8 measured centres have no finished calculation.", "known_error": "In tests in HSE06 on a few centres, the largest coupling of the atom with the most spin changed by up to 7% in a cell twice as large (5 centres, in SiC, AlN, Si₃N₄ and HfO₂), by up to 3% with a higher cutoff and finer grids (9 centres), and by under 1% when relaxed further (10). In the first two of those tests, weaker couplings changed by up to 11% and 6%. All of those were at the Γ point. For five more centres in smaller cells of InGaZnO₄, In₂O₃ and ZnO, three of them at a mean-value point, the higher cutoff and finer grids changed none by over 4%. In narrower gaps the spin reaches further, and the errors are larger: for Se⁺ in Si, in PBEsol, 512 sites on a mesh changed the nearest Si's coupling by about 20%, and a weaker one by over a factor of two. Each PAW file was tested on a few small radicals or free ions, against all-electron X2C in PySCF in the same functional, with the coupling's operator by our own code. Each isotope below has VASP's error in a for the worst test with s-like spin, and for the worst with pure p or d spin, whose a comes from polarisation alone, where there was such a test. Those errors are percentages of the all-electron HSE06 value, and a positive one lies on the side away from zero. With p or d spin, much of r²SCAN's and PBEsol's difference from HSE06 in a is this error in the core's treatment, so b and the atoms' spins compare the functionals more fairly. The field gradients weren't tested in that way. Quadrupole couplings of B, Zn, Ga, Ge and In may be somewhat off. Searching 47 defects again, with three times the random moves, found a state that was over 0.1 eV lower at 5 of their 154 stable charges (3%), all in oxides.", "definitions": "Couplings are for H = S·A·I, with the state's whole spin S, and include the sign of the isotope's magnetic moment. The isotropic part a is the contact term. The axial part b is half of the dipolar principal value of largest size, so an axial tensor has a + 2b along its axis and a − b across it. At g = 2, 28.0 MHz splits a line by 1 mT. Vzz is the electric field gradient's principal value of largest size, and η is |Vxx − Vyy|/|Vzz|. In the methods other than HSE06, b and Vzz are from the principal values whose axes lie nearest to HSE06's. An atom's spin is the net spin, in electrons, of all the space that is nearer to it than to any other atom, so a vacancy's is shared among its neighbours. The parts by angular momentum are those within its PAW sphere, which misses much of a diffuse orbital and can take in some of a neighbour's. Places are in Å from the defect's middle. They and the axes are in the Cartesian frame of the primitive cell below. A small v is a vacancy.", "notes": ["Spin lies in the d shell of Fe. Except in high-spin d⁵ and octahedral d³, the missing orbital term can change its couplings by up to a factor of three, or even their sign."], "structure_in_HSE06": {"in_words": "One Fe lies 0.78 Å from a 7-fold site of La, with 4 O at 1.90 to 1.93 Å.", "atoms_as_element_x_y_z_spin": ["Fe 0.00 0.00 0.00 4.19", "O 0.00 -1.90 0.12 0.19", "O 1.64 0.95 0.12 0.19", "O -1.64 0.95 0.12 0.19", "O 0.00 0.00 -1.93 0.19", "La -2.01 1.15 -2.43 0.00", "La 2.01 1.15 -2.43 0.00", "La 0.00 -2.31 -2.44 0.00", "O 0.00 2.62 2.35 0.00", "O 2.26 -1.30 2.37 0.00", "O -2.26 -1.31 2.37 0.00"]}, "spin_on_all_atoms_by_element": {"HSE06": {"Fe": 4.19, "La": 0.03, "O": 0.78}, "DD-PBE0": {"Fe": 4.17, "La": 0.03, "O": 0.8}, "r²SCAN": {"Fe": 4.06, "La": 0.04, "O": 0.89}, "PBEsol": {"Fe": 3.9, "La": 0.08, "O": 1.02}}, "isotopes": {"⁵⁷Fe": {"I": "1/2", "γ/2π_MHz/T": 1.379, "natural_abundance_percent": 2.119, "tests_on_radicals": {"with pure d spin": {"all_electron_a_in_HSE06_MHz": -40.0, "VASP's_error_percent": {"HSE06": -3, "r²SCAN": 23, "PBEsol": 2}}}}, "¹⁷O": {"I": "5/2", "γ/2π_MHz/T": -5.774, "Q_barn": -0.0256, "natural_abundance_percent": 0.038, "tests_on_radicals": {"with s-like spin": {"all_electron_a_in_HSE06_MHz": -275, "VASP's_error_percent": {"HSE06": 3, "r²SCAN": 15, "PBEsol": 6}}, "with pure p spin": {"all_electron_a_in_HSE06_MHz": -58.8, "VASP's_error_percent": {"HSE06": 5, "r²SCAN": 69, "PBEsol": 19}}, "VASP's_error_in_b_in_HSE06_percent": 2}}, "¹³⁹La": {"I": "7/2", "γ/2π_MHz/T": 6.061, "Q_barn": 0.2, "natural_abundance_percent": 99.91, "tests_on_radicals": {"with pure d spin": "none", "with s-like spin": {"all_electron_a_in_HSE06_MHz": 2920, "VASP's_error_percent": {"HSE06": -8, "r²SCAN": -11, "PBEsol": -17}}, "VASP's_error_in_b_in_HSE06_percent": -2}}}, "about_the_shells": "No symmetry was imposed on the runs. The approximate point group has those of the crystal's operations that keep the nearby atoms within 0.07 Å (0.2 Å in a flexible network, if its bonds match), and the main spins and their couplings within 15%, in HSE06 or on a mesh if one was run. Spins and tensors are averaged over it, since the supercell and its k-point often have less symmetry than the defect. Where they split like nuclei by more than that, the group found is too low. A shell is the nuclei of one element that lie about as far from the defect's middle and whose principal values match within about 5% of the largest, by symmetry or by chance. Its values are their mean, and its place, neighbours and axis are those of one of them. Only the defect's own atoms, those with the most spin and the most strongly coupled are given, and none that lies nearly as close to the defect's image in the next cell. The values are for one frozen structure, whose spin can be gathered on fewer atoms than ESR finds. A real centre that hops or tunnels between like distortions shows their average, and one on another of the host's sites may differ.", "approximate_point_group": "C3v", "shells": [{"nucleus": "⁵⁷Fe", "count": 1, "role": "the defect's own and the one with the most spin in HSE06", "place_Å": "0.00 0.00 0.00", "neighbours": "4 O at 1.90 to 1.93 Å", "spin_on_each_atom": {"HSE06": 4.191, "DD-PBE0": 4.168, "r²SCAN": 4.064, "PBEsol": 3.905}, "spin_in_its_sphere_in_HSE06": {"s": 0.018, "p": 0.057, "d": 4.036}, "isotropic_a_MHz": {"HSE06": -16.1, "DD-PBE0": -15.8, "r²SCAN": -11.4, "PBEsol": -11.1}, "core's_part_of_a_in_HSE06_MHz": -28.1, "axial_b_MHz": {"HSE06": -0.02, "DD-PBE0": -0.01, "r²SCAN": -0.02, "PBEsol": 0.04}, "principal_values_in_HSE06_MHz": [-16.1, -16.1, -16.1]}, {"nucleus": "¹⁷O", "count": 1, "place_Å": "0.00 0.00 -1.93", "from_the_nearest_atom_with_the_most_spin_Å": 1.93, "neighbours": "1 Fe at 1.93 Å and 3 La at 2.37 Å", "spin_on_each_atom": {"HSE06": 0.187, "DD-PBE0": 0.191, "r²SCAN": 0.208, "PBEsol": 0.229}, "spin_in_its_sphere_in_HSE06": {"s": 0.008, "p": 0.155}, "isotropic_a_MHz": {"HSE06": -12.1, "DD-PBE0": -11.9, "r²SCAN": -14.1, "PBEsol": -10.3}, "core's_part_of_a_in_HSE06_MHz": 5.29, "axial_b_MHz": {"HSE06": -2.92, "DD-PBE0": -2.92, "r²SCAN": -2.92, "PBEsol": -2.49}, "principal_values_in_HSE06_MHz": [-17.9, -9.15, -9.15], "axis_of_b_in_HSE06": "0.00 0.00 1.00", "quadrupole_coupling_eQVzz/h_MHz": {"HSE06": -2.14, "DD-PBE0": -2.16, "r²SCAN": -2.16, "PBEsol": -2.13}, "η_in_HSE06": 0.0}, {"nucleus": "¹⁷O", "count": 3, "place_Å": "0.00 -1.90 0.12", "from_the_nearest_atom_with_the_most_spin_Å": 1.9, "neighbours": "1 Fe at 1.90 Å and 3 La at 2.51 to 2.59 Å", "spin_on_each_atom": {"HSE06": 0.189, "DD-PBE0": 0.193, "r²SCAN": 0.213, "PBEsol": 0.238}, "spin_in_its_sphere_in_HSE06": {"s": 0.006, "p": 0.149}, "isotropic_a_MHz": {"HSE06": -9.61, "DD-PBE0": -9.38, "r²SCAN": -11.8, "PBEsol": -7.3}, "core's_part_of_a_in_HSE06_MHz": 5.12, "axial_b_MHz": {"HSE06": -1.23, "DD-PBE0": -1.21, "r²SCAN": -1.2, "PBEsol": -0.98}, "principal_values_in_HSE06_MHz": [-12.1, -8.39, -8.38], "axis_of_b_in_HSE06": "0.00 0.96 -0.26", "quadrupole_coupling_eQVzz/h_MHz": {"HSE06": -1.7, "DD-PBE0": -1.7, "r²SCAN": -1.66, "PBEsol": -1.62}, "η_in_HSE06": 0.46}, {"nucleus": "¹³⁹La", "count": 3, "place_Å": "0.00 -2.31 -2.44", "from_the_nearest_atom_with_the_most_spin_Å": 3.36, "neighbours": "7 O at 2.33 to 2.74 Å", "spin_on_each_atom": {"HSE06": 0.0, "DD-PBE0": 0.0, "r²SCAN": 0.002, "PBEsol": 0.006}, "spin_in_its_sphere_in_HSE06": {"p": 0.001, "d": -0.002}, "isotropic_a_MHz": {"HSE06": 5.65, "DD-PBE0": 5.96, "r²SCAN": 6.54, "PBEsol": 8.54}, "axial_b_MHz": {"HSE06": 0.68, "DD-PBE0": 0.71, "r²SCAN": 0.8, "PBEsol": 1.09}, "principal_values_in_HSE06_MHz": [7.02, 5.04, 4.89], "axis_of_b_in_HSE06": "0.00 0.77 0.64"}, {"nucleus": "¹³⁹La", "count": 6, "place_Å": "1.95 -3.33 0.77", "from_the_nearest_atom_with_the_most_spin_Å": 3.93, "neighbours": "7 O at 2.37 to 2.77 Å", "spin_on_each_atom": {"HSE06": 0.004, "DD-PBE0": 0.005, "r²SCAN": 0.006, "PBEsol": 0.009}, "spin_in_its_sphere_in_HSE06": {"p": 0.001, "d": 0.002, "f": 0.001}, "isotropic_a_MHz": {"HSE06": 2.79, "DD-PBE0": 2.9, "r²SCAN": 3.49, "PBEsol": 4.03}, "axial_b_MHz": {"HSE06": 0.49, "DD-PBE0": 0.51, "r²SCAN": 0.55, "PBEsol": 0.66}, "principal_values_in_HSE06_MHz": [3.78, 2.39, 2.21], "axis_of_b_in_HSE06": "0.81 -0.51 0.29"}, {"nucleus": "¹⁷O", "count": 3, "place_Å": "2.26 -1.31 2.37", "from_the_nearest_atom_with_the_most_spin_Å": 3.53, "neighbours": "5 La at 2.41 to 2.82 Å", "spin_on_each_atom": {"HSE06": 0.002, "DD-PBE0": 0.002, "r²SCAN": 0.003, "PBEsol": 0.005}, "spin_in_its_sphere_in_HSE06": {"p": 0.002}, "isotropic_a_MHz": {"HSE06": -0.06, "DD-PBE0": -0.06, "r²SCAN": -0.09, "PBEsol": -0.16}, "core's_part_of_a_in_HSE06_MHz": 0.06, "axial_b_MHz": {"HSE06": -0.28, "DD-PBE0": -0.28, "r²SCAN": -0.29, "PBEsol": -0.32}, "principal_values_in_HSE06_MHz": [-0.62, 0.22, 0.21], "axis_of_b_in_HSE06": "0.62 -0.36 0.70", "quadrupole_coupling_eQVzz/h_MHz": {"HSE06": 1.41, "DD-PBE0": 1.4, "r²SCAN": 1.26, "PBEsol": 1.32}, "η_in_HSE06": 0.08}], "agreement_between_methods": {"about": "Each is against HSE06. The overlap is 1 − Σ|s − s′|/Σ(|s| + |s′|) over all atoms, and is 1 where their spins are the same. The counts and the mean are over the shells above that have a principal value of 5 MHz or more in HSE06, and the mean is of the changes' sizes, in the principal value whose axis lies nearest to that of HSE06's largest. DD-PBE0 has nearly HSE06's share of exact exchange in this host, so their agreement is little test.", "DD-PBE0": {"overlap_of_the_atoms'_spins": 1.0, "shells_with_the_same_sign_of_a": "4 of 4", "same_strongest_shell": true, "mean_change_in_the_largest_principal_value_percent": 3}, "r²SCAN": {"overlap_of_the_atoms'_spins": 0.97, "shells_with_the_same_sign_of_a": "4 of 4", "same_strongest_shell": true, "mean_change_in_the_largest_principal_value_percent": 19}, "PBEsol": {"overlap_of_the_atoms'_spins": 0.94, "shells_with_the_same_sign_of_a": "4 of 4", "same_strongest_shell": true, "mean_change_in_the_largest_principal_value_percent": 31}}, "host_crystal": {"space_group": "P-3m1", "primitive_cell_Å": ["3.9352 0.0000 0.0000", "-1.9676 3.4080 0.0000", "0.0000 0.0000 6.1270"], "supercell_matrix": [[2, 4, 0], [2, -2, 0], [-1, -2, -2]], "nearest_image_Å": 13.6}, "run_times": ["a rough start in PBEsol or PBEsol+U, an HSE06 relaxation, and the couplings in HSE06 and then in the three other methods, in VASP (120 atoms): 6,977 s on 16 vCPUs (AMD EPYC)."]}